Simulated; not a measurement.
{"formula": "PbSe", "space_group": "Fm-3m", "property": "point defect", "of": {"defect": "interstitial Se"}, "method": {"name": "HSE06 supercell at one k-point, with the atoms held where r²SCAN+rVV10 left them after a search in PBEsol, and corrected for its size", "program": "VASP 6.6.1, with our DFT code for the band gap and the permittivities, our DFT code for the step to the valence-band top, and pydefect 0.10.1 for the correction", "known_error": "This sort of defect wasn't checked systematically, but donors' levels deeper than 0.1 eV were 0.3 eV from measured ones on average, and anion vacancies' 0.5 eV. Any check of this hybrid's levels against measurement, here or in the notes, used r²SCAN's step from the supercell's highest filled level to the valence-band top. None was repeated with the hybrid's own step, which is used here. That step is calculated in our DFT code, and is taken to be the same in VASP."}, "notes": ["Charges from +4 to −2 were calculated, in a supercell of 54 atoms whose images lie 13.0 Å apart. There, at one mean-value k-point, away from Γ, VASP relaxed 23 defect structures with PBEsol, and then, with r²SCAN+rVV10, the best at each charge that the defect held. A relaxation stops, often at its first step in the second functional, once it is predicted to gain under 4 meV more in the first or 8 meV in the second, and that gain is counted. One that runs out of steps may have up to 50 meV left. The size correction (after Kumagai and Oba) uses a static permittivity of over 200.", "Each charge's spin was chosen at a k-point that splits degenerate levels, and in PBEsol unless another came close there, so a higher one may be the true one. Only the nearest neighbours are listed, so longer bonds may be left out.", "The remaining notes are on the crystal's structure and ground state.", "Without spin–orbit coupling, the gap in r²SCAN+rVV10 of a compound of Pb, Bi or Po can be far wider than the real one, as it is in PbTe and Bi₂Te₃.", "With spin–orbit coupling a gap in r²SCAN+rVV10 is usually too narrow, so it needn't be nearer the real one than the gap without."], "caution": "Some of these results are doubtful; see the notes after them.", "structure": {"cell": {"a": 6.14}, "sites": [["Pb", "4a", 0, 0, 0], ["Se", "4b", 0.5, 0.5, 0.5]], "relaxed_in": "r²SCAN+rVV10", "starting_structure": "a calculated one from the Materials Project"}, "values": {"host_band_gap_eV": 0.72, "stable_charges": [0], "further_charges_may_be_stable": true, "transition_levels": []}, "ground_state": {"method": "r²SCAN+rVV10", "program": "our DFT code", "energy_above_hull_meV_per_atom": 0, "magnetic_order": "none"}, "notes_on_the_results": {"notes": ["VASP then ran HSE06 on four of the defect's structures and on the perfect cell, with the atoms held. Those are the states that were stable in r²SCAN or might become so, and the hybrid hasn't tested any other charge. The valence-band top is the perfect cell's highest level, moved by HSE06's own step from its k-point to the true top, and the gap of 0.7 eV is HSE06's by our DFT code. Spin–orbit coupling is left out, and may narrow that gap by up to about 1 eV. The step from the perfect cell's highest filled level to the valence-band top is 0.39 eV, by two HSE06 runs in our DFT code on r²SCAN+rVV10's structures: the perfect supercell at its one k-point, and the crystal's own cell on a k-mesh. Having only one k-point shifts that level, usually downwards through the exact exchange, and counting the step from it cancels that error.", "A carrier is widely spread in the hybrid. In so small a cell its exchange with itself and the size correction then make its level too deep, so that isn't settled.", "A charge of +1 or +2 isn't counted, since its last carriers are probably the band's own, which only so small a cell holds near the defect.", "As the Fermi level rises through the gap, the defect's charge seems to go from +2 to +1, then 0. (+2/+1) isn't settled, and came out 0.08 eV above the valence-band top and 0.65 eV below the conduction-band bottom. (+1/0) isn't settled, and came out 0.11 eV above the valence-band top and 0.62 eV below the conduction-band bottom. No negative state was found to be stable in the gap (though the crossing (0/−2) lies only 0.20 eV inside the conduction band).", "Counting from the valence-band top, the study from r²SCAN+rVV10's energies, in the same gap, has no level in the gap.", "At a charge of 0, it has 2 Se at 2.54 Å and 2 Pb at 2.77 Å. At a charge of +1, with one unpaired electron and 52% of the atoms' spin on four Se and three Pb, it has 1 Se at 2.28 Å, and one Se atom has moved 1.1 Å away from it. At a charge of +2, it has 1 Se at 2.27 Å, and one Se atom has moved 1.1 Å away from it.", "At a charge of +2 and +1 a carrier has a wide orbital, which in so small a cell gains up to 0.08 eV too much by exchange with itself, so it may be bound that much less.", "That near the valence-band top, and at so high a charge, (+2/+1) may not lie in the gap at all, given the error of the correction for the cell's size.", "The remaining notes are on the crystal's structure and ground state.", "The crystal's relaxation began in space group Pnma with 8 atoms in the primitive cell, and ended within 0.03 Å of the higher symmetry of space group Fm-3m.", "An estimate puts this formula's other structure higher. It rests on a stored DFT result in our DFT code's r²SCAN+rVV10."]}, "run_times": {"this_property": ["Our DFT code, r²SCAN single point, 2 runs (2 atoms): 3 s (6×6×6 k-mesh) and 4 s (9×9×9 k-mesh) on 4 vCPUs (AMD EPYC).", "Our DFT code, r²SCAN single point with band energies, 3 runs (2 atoms, 7×7×7 k-mesh): from 3 s (bands at 73 k-points) to 4 s (bands at 4 k-points) on 4 vCPUs (AMD EPYC), summing to 10 s.", "Our DFT code, HSE06 single point (2 atoms, 6×6×6 k-mesh): 6 s on 16 vCPUs (AMD EPYC).", "Our DFT code, r²SCAN DFPT Γ-point phonons, permittivity and Born charges with their ground state (2 atoms, 9×9×9 k-mesh, further k-points of its own for the field's response): 20 s on 4 vCPUs (AMD EPYC).", "Our DFT code, r²SCAN DFPT Γ-point phonons with their ground state (2 atoms, 14×14×14 k-mesh): 7 s on 16 vCPUs (AMD EPYC).", "pydefect, finite-size charge corrections, 24 runs: 2 to 3 s each on 4 vCPUs (AMD EPYC), summing to 55 s.", "Our DFT code, HSE06 single point of the perfect supercell for the step to the valence-band top (54 atoms, 1 k-point): 32 s on 16 vCPUs (Intel Xeon).", "Our DFT code, HSE06 single point with band edges for the step to the valence-band top (2 atoms, 392 k-points): 12 s on 16 vCPUs (Intel Xeon).", "Its runs, timed or not, include those on the perfect crystal, and the semilocal search for the defect's structures."]}}